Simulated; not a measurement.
{"formula": "Al2CrO5", "space_group": "C2/c", "property": "lattice thermal conductivity", "of": {"temperature_K": 300}, "method": {"name": "the phonons' Boltzmann equation with three-phonon, four-phonon and isotope scattering but none by spins, and wave-like tunnelling between branches, on forces from r²SCAN+U", "program": "The DFT code, phono3py 4.13 and FourPhonon 1.3, with our own scripts for the force constants", "known_error": "In our test of r²SCAN near 300 K on 44 crystals that are bonded in three dimensions, it lay typically 13% above single crystals' measured values and 50% above polycrystals', and one in ten was off by a factor of 2. None of those was a metal or a magnet, or held hydrogen."}, "notes": ["The conductivity is a mean over directions, for the perfect lattice as it is at 0 K, whether or not that survives to this temperature.", "The force constants were fitted to the forces in 86 randomly displaced supercells, with Born charges found by perturbation theory with PBEsol+U, on the crystal as relaxed in that, with a U of 2.8 eV on Cr.", "The forces are those of the ferromagnetic state that was calculated, at 0 K. Heat that the spins carry is left out, and so is their scattering of phonons. That scattering would lower the lattice's part, above all where the spins are disordered. In our test at 300 K, MnF₂, MnO and MnTe, and NiO and Fe₂O₃ with a U, came out at 0.7 to 1.4 times their measured conductivities, but Cr₂O₃ at 3.4 times.", "The strongest bonds set the cubic forces' share, which says little of a loosely held atom.", "The carriers' medians are weighted by the heat that each mode carries, and that of the free path needn't be the product of the other two. These medians follow whichever modes still carry the heat, so more scattering can raise them.", "Branches are counted from the lowest at each wavevector.", "The phonons' mesh has 450 wavevectors, and a listed mode's share of the heat is that of all its equivalent wavevectors together. The modes nearest Γ also stand for the longer waves that the mesh misses, so their shares, and those of the lowest frequencies, depend on the mesh.", "Tunnelling between branches is in the conductivity, and is left out of the shares of the heat and of the medians.", "The crystal is taken as perfectly ordered, and any mixing of its elements on one kind of site, as in a solid solution, would usually lower the conductivity, and greatly if their masses differ widely.", "An element's sites are numbered in the order in which the structure lists them.", "The heat capacity and the diffusivity too are the vibrations' alone.", "Wavevectors q are in the reciprocal axes of the conventional cell.", "The remaining notes are on the crystal's structure and ground state.", "r²SCAN+U can choose the wrong magnetic order, or give one to a crystal that really has none."], "caution": "The crystal's structure or ground state is in some doubt; see the notes after the results.", "values": {"conductivity_W_per_m_K": 15, "conductivity_by_axis_W_per_m_K": {"a": 14, "b": 14, "c": 17}, "principal_conductivities_W_per_m_K": [14, 14, 18], "isotopically_pure_conductivity_W_per_m_K": 15, "conductivity_in_100_nm_grains_W_per_m_K": 9.7, "conductivity_by_axis_within_one_100_nm_grain_W_per_m_K": {"a": 7.8, "b": 9.3, "c": 11}, "frequency_below_which_heat_is_carried_in_100_nm_grains_cm-1": {"50%": 152, "90%": 368}, "percent_of_heat_by_the_lowest_three_branches_in_100_nm_grains": 67, "lattice_thermal_diffusivity_mm2_per_s": 5.1, "isochoric_heat_capacity_MJ_per_m3_K": 3.03, "heat_carriers": {"median_free_path_nm": 46, "median_speed_km_per_s": 5.1, "median_lifetime_ps": 7.5, "percent_of_heat_capacity_that_carries_half_the_heat": 0.79}, "frequency_below_which_heat_is_carried_cm-1": {"50%": 117, "90%": 306}, "percent_of_heat_by_frequency_cm-1": {"0 to 50": 10, "50 to 100": 30, "100 to 150": 26, "150 to 200": 15, "200 to 250": 6, "250 to 300": 4, "300 to 350": 3, "350 to 400": 3, "over 400": 5}, "percent_of_heat_by_branch": {"1": 27, "2": 27, "3": 24, "4": 4, "5": 3, "6": 1, "7 to 48": 14}, "modes_that_carry_the_most_heat": [{"branch": 1, "at": "q = (1/5, 0, 0)", "equivalent_wavevectors": 2, "frequency_cm-1": 37, "speed_km_per_s": 4.8, "lifetime_ps": 160, "percent_of_heat": 4.8}, {"branch": 1, "at": "q = (1/5, 1/9, −1/5)", "equivalent_wavevectors": 4, "frequency_cm-1": 69, "speed_km_per_s": 5.1, "lifetime_ps": 46, "percent_of_heat": 3.4}, {"branch": 3, "at": "q = (1/5, 0, 0)", "equivalent_wavevectors": 2, "frequency_cm-1": 76, "speed_km_per_s": 9.9, "lifetime_ps": 22, "percent_of_heat": 2.8}, {"branch": 2, "at": "q = (1/5, 0, −1/5)", "equivalent_wavevectors": 2, "frequency_cm-1": 56, "speed_km_per_s": 5.2, "lifetime_ps": 56, "percent_of_heat": 2.8}, {"branch": 3, "at": "q = (0, 0, 1/5)", "equivalent_wavevectors": 2, "frequency_cm-1": 106, "speed_km_per_s": 9.7, "lifetime_ps": 16, "percent_of_heat": 2.7}, {"branch": 2, "at": "q = (0, 1/9, 0)", "equivalent_wavevectors": 2, "frequency_cm-1": 44, "speed_km_per_s": 5.8, "lifetime_ps": 56, "percent_of_heat": 2.6}, {"branch": 3, "at": "q = (0, 1/9, 0)", "equivalent_wavevectors": 2, "frequency_cm-1": 77, "speed_km_per_s": 10, "lifetime_ps": 17, "percent_of_heat": 2.4}, {"branch": 3, "at": "q = (1/5, 1/9, 0)", "equivalent_wavevectors": 4, "frequency_cm-1": 106, "speed_km_per_s": 9.5, "lifetime_ps": 10, "percent_of_heat": 2.3}], "heat_capacity_weighted_anharmonic_linewidth_percent_of_frequency": 1.2, "cubic_forces_at_classical_thermal_displacements_percent_of_harmonic": 12, "four_phonon_percent_of_heat_carrying_phonons_scattering": 4, "tunnelling_percent_of_conductivity": 4}, "structure": {"cell": {"a": 9.45, "b": 4.896, "c": 6.751, "beta": 111.66}, "sites": [["Al", "8f", 0.1286, 0.4882, 0.2156], ["Cr", "4a", 0, 0, 0], ["O", "4e", 0, 0.8012, 0.25], ["O", "8f", 0.0843, 0.3472, 0.4467], ["O", "8f", 0.1882, 0.1505, 0.1543]], "relaxed_in": "r²SCAN+U (U = 1 eV on Cr)", "starting_structure": "a calculated one from the Alexandria database"}, "ground_state": {"method": "r²SCAN+U", "program": "dft", "energy_above_hull_meV_per_atom": 50, "magnetic_order": "ferromagnetic", "kind_of_order_is_decided_in_this_method": false}, "notes_on_the_results": {"notes": ["The direction of the lowest principal value lies 13° from a.", "The conductivity would be 4% higher without four-phonon scattering, and unchanged in the relaxation-time approximation.", "Our own correction for the longest sound waves, which phono3py's mesh samples poorly, gives 16% of the conductivity.", "The grains' walls are taken to scatter every phonon. The conductivity in grains includes 0.65 W/(m K) of tunnelling, which was calculated again with the walls' scattering added to the modes' widths. The values by axis within one grain include tunnelling.", "Tunnelling isn't calculated again for the mean values without four-phonon scattering and with one isotope of each element, but is held at 0.64 W/(m K).", "By the fitted force constants, the lowest optical mode at Γ is 183 cm⁻¹, with 72% of its kinetic energy on Cr, 16% on Al and 11% on O; and the lowest mode of the waves that double the cell, at the zone-boundary point q = (1, 0, 0), is 112 cm⁻¹, moving the atoms mostly along c, with 61% of its kinetic energy on Cr, 21% on O (12% on O2) and 18% on Al. A mode can be low because its atoms are heavy, so these shares needn't show which atom is held most loosely.", "A separate calculation of its harmonic spectrum, by frozen waves, found no imaginary mode at its own wavevectors.", "The remaining notes are on the crystal's structure and ground state.", "The magnetic order is undecided, since the lowest states are too close to rank with confidence.", "The gap depends on the order: in r²SCAN+U and on the same k-points, another state, with opposed spins and no net moment, has a gap that is 0.25 eV wider.", "In our tests on oxides of tetravalent or pentavalent Cr, so narrow a gap in r²SCAN with a U was typically a quarter of HSE06's. So it may be several times too narrow, though the only one that we could set against measurement was too wide."]}, "run_times": {"this_property": ["Drawing of randomly displaced supercells: 2 s on 4 vCPUs (AMD EPYC).", "r²SCAN+U single point, 90 runs (spin-polarised): from 15 s (48 atoms, 18 k-points) to 76 s (80 atoms, 24 k-points) on 16 vCPUs (AMD EPYC), summing to 44 min.", "PBEsol+U single point, 4 runs (16 atoms, spin-polarised): from 8 s (45 k-points, light settings) to 11 s (72 k-points) on 4 vCPUs (AMD EPYC), summing to 39 s.", "PBEsol+U single point, 2 runs (16 atoms, spin-polarised): 12 s (360 k-points) and 13 s (288 k-points) on 16 vCPUs (AMD EPYC).", "PBEsol+U search for the lowest filling of the orbitals, 2 runs (16 atoms, 18 k-points, spin-polarised, light settings): 5 to 23 s each on 4 vCPUs (AMD EPYC).", "PBEsol+U relaxation (16 atoms, 135 k-points, spin-polarised, 5 steps): 11 s on 16 vCPUs (AMD EPYC).", "PBEsol+U single point with band energies, 3 runs (16 atoms, 288 k-points, spin-polarised): from 10 s (bands at 45 k-points) to 19 s (bands at 254 k-points) on 16 vCPUs (AMD EPYC), summing to 40 s.", "PBEsol+U DFPT permittivity and Born charges with their ground state (16 atoms, 288 k-points, further k-points of its own for the field's response, spin-polarised): 75 s on 16 vCPUs (AMD EPYC).", "phono3py and FourPhonon, phonon Boltzmann transport with three-phonon scattering and randomly sampled four-phonon processes, after a fit of force constants to given forces (16 atoms, 450 three-phonon q-points): 5.3 min on 16 vCPUs (AMD EPYC).", "Together these used 14 vCPU-hours."]}}